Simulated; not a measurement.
{"formula": "CdZnTeSe", "space_group": "R3m", "property": "dielectric response", "method": {"name": "r²SCAN perturbation theory for the field, and r²SCAN+rVV10 finite displacements for the vibrations, at 0 K", "program": "dft", "known_error": "In our tests against measurements, in r²SCAN, electronic permittivities of main-group and closed-shell compounds were typically 4% too high (65 crystals), and static ones under 20 were 4% off (85, mostly measured at room temperature)."}, "notes": ["In our tests on crystals that have gaps under 1.5 eV and no Pb or Bi, the electronic permittivity was up to 40% off.", "The indices and the reflectance, at normal incidence, hold well below the gap and above the vibrations, and the polarisability is by Clausius and Mossotti's relation. A single permittivity is a mean over directions, and the single index and the reflectance follow from the mean electronic permittivity. The principal indices are listed lowest first, and the birefringence is their spread.", "Tensors have x along a and y in the plane of a and b, and a Born tensor is that of the atom at its site's listed position, with a row for each direction of the field.", "The listed frequencies are harmonic, at Γ and transverse, with each degenerate set given once. Stability away from Γ wasn't calculated.", "The static permittivity is for a cell that keeps its shape, so it leaves out any part from a piezoelectric strain.", "The remaining notes are on the crystal's structure and ground state.", "The ground state's two gaps alone don't show whether spin–orbit coupling has inverted the bands.", "With spin–orbit coupling a gap in r²SCAN+rVV10 is usually too narrow, unless the bands are inverted, so it needn't be nearer the real one than the gap without."], "caution": "Some of these results are doubtful; see the notes after them.", "structure": {"cell": {"a": 4.278, "c": 21.39}, "sites": [["Cd", "3a", 0, 0, 0], ["Zn", "3a", 0, 0, 0.4873], ["Te", "3a", 0, 0, 0.6099], ["Se", "3a", 0, 0, 0.1226]], "relaxed_in": "r²SCAN+rVV10", "starting_structure": "a calculated one from the Alexandria database"}, "values": {"static_permittivity": 11.4, "electronic_permittivity": 7.71, "ionic_permittivity": 3.67, "refractive_index": 2.78, "principal_refractive_indices": [2.759, 2.784, 2.784], "birefringence": 0.025, "reflectance_below_the_gap": 0.221, "electronic_polarisability_Å3_per_formula_unit": 18.6, "static_permittivity_tensor": [[11.9, 0, 0], [0, 11.9, 0], [0, 0, 10.4]], "electronic_permittivity_tensor": [[7.75, 0, 0], [0, 7.75, 0], [0, 0, 7.61]], "born_charges_e": [{"site": "Cd", "mean": 2.14, "tensor": [[2.07, 0, 0], [0, 2.07, 0], [0, 0, 2.29]]}, {"site": "Zn", "mean": 2.2, "tensor": [[2.27, 0, 0], [0, 2.27, 0], [0, 0, 2.08]]}, {"site": "Te", "mean": -1.99, "tensor": [[-1.86, 0, 0], [0, -1.86, 0], [0, 0, -2.26]]}, {"site": "Se", "mean": -2.36, "tensor": [[-2.48, 0, 0], [0, -2.48, 0], [0, 0, -2.12]]}], "infrared_active_frequencies_cm-1": [34, 140, 155, 159, 179, 186], "permittivity_that_each_adds": [0.07, 0.02, 2.4, 0.27, 0.68, 0.24], "other_optical_frequencies_cm-1": [], "highest_polar_longitudinal_frequency_cm-1": 212}, "ground_state": {"method": "r²SCAN+rVV10", "program": "dft", "energy_above_hull_meV_per_atom": 105, "magnetic_order": "none"}, "notes_on_the_results": {"notes": ["The least direct gap is only 0.35 eV in r²SCAN+rVV10, whose gaps are usually too narrow, so the electronic permittivity and the figures that grow with it may be too large. In our tests r²SCAN's ε∞ was 7% above measurement in GaAs, but 29% in Cu₂O, whose band edge has d states.", "Of the 3.67 that the ions add to the mean permittivity, 2.40 comes from the vibration at 155 cm⁻¹ (kinetic energy 32% Cd, 29% Te, 22% Zn and 17% Se) and 0.68 from that at 179 cm⁻¹ (63% Zn and 33% Te). The polar vibrations' mean frequency, weighted by what each adds and taken over inverse squares, is 161 cm⁻¹. That leaves out those under 155 cm⁻¹, which together add only 0.09.", "The lowest optical vibration's kinetic energy is 32% Zn, 30% Se, 21% Cd and 17% Te, and the highest one's 64% Se and 30% Cd.", "Spin–orbit coupling more than halves the gap in r²SCAN+rVV10, so these values, which leave it out, may be far off.", "The remaining notes are on the crystal's structure and ground state.", "In r²SCAN+rVV10, a gap as narrow as this crystal's is often half the real one, or less."]}, "run_times": {"this_property": ["r²SCAN+rVV10 finite-difference Γ-point phonons with their ground state (4 atoms, 392 k-points): 56 s on 16 vCPUs (Intel Xeon).", "r²SCAN DFPT permittivity and Born charges with their ground state (4 atoms, 392 k-points, further k-points of its own for the field's response): 23 s on 16 vCPUs (Intel Xeon).", "Together these used 21 vCPU-minutes."]}}